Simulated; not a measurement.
{"fragment": "HCO", "formula": "CHO", "covered_by": "(Cp)*, 3 in the cell, or 1.9 a nm²", "abbreviations": {"Cp": "cyclopentadienyl, C5H5"}, "face": "Ir(111)", "about": "Part of a network of reactions for the thermal atomic layer deposition of Ir on itself. The slab was cut from the crystal at rev-vdW-DF2's lattice (a = 3.859 Å), and is 11.1 Å thick, with its lowest 67% of atoms held. In rev-vdW-DF2's tests of this slab with Cl, CO and an adatom, a finer k-mesh than the energies' moved an energy of adsorption by up to 0.02 eV (1.0%), a wider cell (where the site was the same) by 0.05 eV (2.3%), and more held layers by 0.06 eV (2.9%), where the percentages are of those energies' mean size.", "method": "Plane-wave PAW DFT in our DFT code. rev-vdW-DF2 made the structures and vibrations, from starts that learned potentials proposed, and r²SCAN+rVV10, optB88-vdW and RPBE are single points on those structures. optB88-vdW is close kin to rev-vdW-DF2, so their agreement shows little. RPBE has no dispersion, so it binds large fragments too weakly, to the slab and to each other. A star marks what is adsorbed. Energies are electronic, with no zero-point energy unless they say so. PET-MAD ran with D3 dispersion. The slab is Ir150, with its lowest 100 atoms held, in a cell of 1.61 nm² by 27.5 Å, with a dipole correction. Its k-mesh is 2×2 shifted for structures and 3×3 shifted for energies, which are extrapolated from a Gaussian smearing of 0.2 eV. Each energy had a search for lower electronic states. rev-vdW-DF2's also tested for a magnet, and the other methods have spin only where it found one. In a bond or a structure the slab's atoms are marked (s) and the layer's (l), and z is from the slab's highest atom under the layer alone. Atoms count as bonded within 1.22 times the sum of their covalent radii plus 0.1 Å, and hollows of different stacking aren't told apart. Wavenumbers are with the slab held still, so by the reduced mass the stretch of a bond to one of its atoms is too low, by up to about half where that atom is much the lighter. The layer is held still too, so the stretch of a heavy atom's bond to one of its light atoms can be several times too low. The layer's copies are spectators, and whatever the equation names is added to them. Every structure has that same count, which stay whole on the slab but are arranged anew, and its energy is taken against the layer alone, as its own search arranged it, which needn't be the lowest way. What is added can squeeze the spectators into the rest of a small cell, which can cost more than on a wide face at this coverage. Only a metal atom that is added, bare or in a complex, may bond to spectators, and not if one of its ligands is their like. Any other bond to one counts as another species, and so as another step. Whether such a layer would form, or last at a process's temperature, isn't tested here.", "the_layer_alone_in_rev-vdW-DF2": {"copies_by_their_bonds": {"C to 1 Ir (×5)": 3}}, "known_errors": ["Against 9 binding energies of H, O and small molecules on Ru, Rh and Ir, derived from measurements, the mean absolute error was 0.33 eV (29% of the mean size) in rev-vdW-DF2, 0.49 (43%) in r²SCAN+rVV10, 0.33 (29%) in optB88-vdW and 0.29 (25%) in RPBE. In rev-vdW-DF2, all of them were too strong. RPBE's error is mostly that of NH₃ and two alkanes, which it binds too weakly or not at all. In rev-vdW-DF2, 7 differences between them of over 0.2 eV (0.61 on average) were 25% off, and 100% had the right sign. So rev-vdW-DF2 missed our pass mark (0.2 eV and 25%, with differences under 50% off and 85% right in sign). Trends between faces are barely tested. No measured case had a halogen, a precursor or a large ligand, or was on Mo or a compound.", "That check is of clean faces. Among spectators only two values were checked, water's binding among O on Ru and CO's barrier to burning among O on Rh (with 0.44 of a layer, against the measured 0.5), and the mean absolute error was 0.18 eV (20% of the mean size) in rev-vdW-DF2, 0.33 (37%) in r²SCAN+rVV10, 0.18 (21%) in optB88-vdW and 0.27 (30%) in RPBE. These are too few for a pass.", "A lower arrangement may exist. A fragment that is no step's reactant has seldom had such a start.", "Of 161 random states and tops on covered faces, a search twice as long from another seed found one lower by over 0.1 eV for 29 (18%), by 1.12 eV at most, and only a higher one for 25. It found one for 1 of the 2 that had none.", "In 14 random cases with no spin in the narrower cells, VASP's r²SCAN+rVV10 gave the saddles' heights over their two ends within 0.008 eV of this program's on average (1.0% of their mean size), and 0.04 eV at worst."], "search": "The learned potential PET-MAD relaxed 73 starts, and then 32 changes to the lowest. Some were set aside, as it bonded to a spectator (5 starts); it broke up (4 starts). Another learned potential relaxed the lowest again. DFT relaxed 4 of the proposed structures.", "reaction": "CH4(g) + H2O(g) → HCO* + 2.5 H2(g)", "its_energy_eV": {"covered": {"rev-vdW-DF2": 1.25, "r²SCAN+rVV10": 1.31, "optB88-vdW": 1.18, "RPBE": 1.96, "range": "0.78 eV, 55% of their mean size (0.13 eV without RPBE)", "signs": "agree"}, "clean": {"rev-vdW-DF2": 1.14, "r²SCAN+rVV10": 1.19, "optB88-vdW": 1.09, "RPBE": 1.79}}, "rise_from_the_clean_face_eV": {"rev-vdW-DF2": 0.11, "r²SCAN+rVV10": 0.12, "optB88-vdW": 0.09, "RPBE": 0.17, "range": "0.08 eV, 65% of their mean size (0.03 eV without RPBE)", "signs": "agree"}, "in_rev-vdW-DF2": {"bonded": "C to 1 Ir; O to 1 Ir", "bonded_on_the_clean_face": "C to 1 Ir; O to 1 Ir", "bonds_to_the_slab_Å": {"C1–Ir(s)": [1.94], "O3–Ir(s)": [2.2]}, "own_bonds_Å": {"C1–H2": 1.11, "C1–O3": 1.27}, "bader_charge_e": -0.36, "bader_charges_e": {"C1": 0.65, "H2": 0.04, "O3": -1.05}, "work_function_eV": {"the_layer_alone": 4.04, "with_it": 4.0}, "wavenumbers_cm-1": "123 207 262 382 635 796 1220 1349 2836", "to_the_nearest_spectators_Å": ["O3–H(l) 2.45", "H2–H(l) 2.46", "O3–H(l) 3.50"], "structure_Å": "C1 0.00 0.00 1.77; H2 0.29 -0.54 2.70; O3 -0.64 1.08 1.95; Ir(s) 0.40 -0.63 -0.02; Ir(s) -0.98 1.70 -0.13; H(l) 1.09 2.76 2.38; H(l) 0.32 -2.97 2.38; H(l) -3.93 0.03 2.47"}, "notes": ["Some of the clean face's values are from a cell of another width."], "run_times": ["a search for a fragment's layers with the learned potential PET-MAD (230 atoms): 4,885 s on 16 vCPUs (AMD EPYC).", "anneals by molecular dynamics, and relaxations with a learned potential, and not DFT (180 atoms): 146 s on one shared H100.", "relaxations with a learned potential, and not DFT, 2 runs (180 to 183 atoms): 1 to 2 s each on one shared H100.", "rev-vdW-DF2 relaxation of a slab in our DFT code, 8 runs (180 to 183 atoms): 243 to 956 s each on 16 vCPUs (AMD EPYC, Intel Xeon).", "a run of our DFT code that needed more memory, 4 runs (180 to 183 atoms): 338 to 990 s each on 16 vCPUs (AMD EPYC, Intel Xeon).", "rev-vdW-DF2 single point on a slab in our DFT code, with a search for lower electronic states, 4 runs (180 to 183 atoms): 761 to 957 s each on 32 vCPUs (AMD EPYC, Intel Xeon).", "a search for a fragment's poses with the learned potential PET-MAD (153 atoms): 358 s on 16 vCPUs (AMD EPYC).", "a search for a fragment's poses among spectators with the learned potential PET-MAD (183 atoms): 710 s on 16 vCPUs (AMD EPYC).", "r²SCAN+rVV10 single point on a slab in our DFT code, with a search for lower electronic states, 2 runs (180 to 183 atoms): 813 to 1,218 s each on 16 vCPUs (Intel Xeon).", "optB88-vdW single point on a slab in our DFT code, with a search for lower electronic states, 2 runs (180 to 183 atoms): 228 to 444 s each on 16 vCPUs (AMD EPYC, Intel Xeon).", "RPBE single point on a slab in our DFT code, with a search for lower electronic states, 2 runs (180 to 183 atoms): 331 to 559 s each on 16 vCPUs (Intel Xeon).", "rev-vdW-DF2 single point on a slab in our DFT code, with a search for lower electronic states (180 atoms): 213 s on 16 vCPUs (Intel Xeon).", "rev-vdW-DF2 force constants of an adsorbate by finite differences in our DFT code (183 atoms): 876 s on 16 vCPUs (AMD EPYC)."]}